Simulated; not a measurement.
{"formula": "Ca2AgAu4Al3", "space_group": "P-4m2", "property": "Bader charges", "method": {"name": "r²SCAN, with Bader's analysis of the density", "program": "our DFT code", "known_error": "In our tests on over 100 crystals, our DFT code's and VASP's mean charges of an element differed by 0.01 e in the median, and by about 0.3 e at most, in perchlorates, where our DFT code's match a calculation with all the electrons."}, "notes": ["Sites are numbered by element in the order of the structure's list, and are given only where an element's atoms differ by 0.05 e or more.", "A Bader charge is not an oxidation state: in a salt it's usually smaller, and in an alloy it also counts how the atoms share the space.", "Our own script averages the atoms' charges, and gives any maximum of the density on a bond between two like atoms of a non-metal or metalloid to those atoms.", "Electrons between the atoms, as in an electride, count as an atom's unless the density has a maximum there.", "The values leave out spin–orbit coupling."], "structure": {"cell": {"a": 4.367, "c": 10.82}, "sites": [["Ca", "2g", 0, 0.5, 0.2516], ["Ag", "1a", 0, 0, 0], ["Au", "1c", 0.5, 0.5, 0.5], ["Au", "1d", 0, 0, 0.5], ["Au", "2g", 0, 0.5, 0.8512], ["Al", "1b", 0.5, 0.5, 0], ["Al", "2g", 0, 0.5, 0.6232]], "relaxed_in": "r²SCAN", "starting_structure": "a calculated one from the Alexandria database"}, "values": {"mean_charges_e": {"Ca": 1.47, "Ag": -0.21, "Au": -1.86, "Al": 1.57}, "charges_of_unlike_sites_e": {"Au1": -1.79, "Au2": -1.8, "Au3": -1.93, "Al1": 1.22, "Al2": 1.75}, "mean_basin_volumes_Å3": {"Ca": 14.5, "Ag": 20.9, "Au": 31.6, "Al": 10.0}}, "ground_state": {"method": "r²SCAN", "program": "our DFT code", "energy_above_hull_meV_per_atom": 53, "magnetic_order": "none"}, "run_times": {"this_property": ["Our DFT code, r²SCAN single point with Bader charges (10 atoms, 432 k-points): 43 s on 4 vCPUs (AMD EPYC)."]}}